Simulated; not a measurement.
{"formula": "Cs2Au2ZrTe4", "space_group": "C222", "property": "Mössbauer parameters", "of": {"nucleus": "197Au"}, "method": {"name": "r²SCAN+rVV10", "program": "dft", "known_error": "Those of linear gold(I) were 11 to 38% too small, and those of square-planar gold(III) up to 1.9 mm/s off, most of all where the measured one is near zero."}, "notes": ["Spin–orbit coupling is left out, which can move the gradients at and beside Au and Te. In our tests it moved some heavy elements' by next to nothing, and Bi's in Bi₂Se₃ by over half.", "The remaining notes are on the crystal's structure and ground state.", "The gap in r²SCAN+rVV10 is typically 20 to 30% too narrow, by our tests."], "structure": {"cell": {"a": 6.422, "b": 15.249, "c": 6.422}, "sites": [["Cs", "4k", 0.25, 0.25, 0.2559], ["Au", "2a", 0, 0, 0], ["Au", "2c", 0.5, 0, 0.5], ["Zr", "2b", 0, 0.5, 0], ["Te", "8l", 0.2488, 0.3949, 0.752]], "relaxed_in": "r²SCAN+rVV10", "starting_structure": "a guess, made by putting other elements into another crystal's structure, and relaxing or resizing it with learned potentials"}, "values": {"sites": {"Au1": {"isomer_shift_mm_per_s": null, "quadrupole_splitting_mm_per_s": -0.96, "Vzz_1e21_V_per_m2": -8.73, "asymmetry": 0.47, "Vzz_axis": "along a"}, "Au2": {"isomer_shift_mm_per_s": null, "quadrupole_splitting_mm_per_s": -0.95, "Vzz_1e21_V_per_m2": -8.67, "asymmetry": 0.47, "Vzz_axis": "along c"}}}, "ground_state": {"method": "r²SCAN+rVV10", "program": "dft", "energy_above_hull_meV_per_atom": 0, "magnetic_order": "none"}, "notes_on_the_results": {"notes": ["The parameters are for atoms at rest. Velocities are for the γ ray of 77.3 keV. The splitting has the sign of eQVzz, for the ground level's tabulated quadrupole moment Q of +547 mb (Stone, IAEA, INDC(NDS)-0833, 2021). A site's number counts its element's sites in the structure's order.", "At Au1 the isomer shift comes out as −0.42 mm/s.", "At Au2 the isomer shift comes out as −0.42 mm/s.", "By Löwdin's projections in the DFT code, Au1's d orbitals hold 9.74 electrons, and dxy + dx²−y² − (dxz + dyz)/2 − dz² is +0.03, with z along the axis of Vzz; Au2's d orbitals hold 9.75 electrons, and dxy + dx²−y² − (dxz + dyz)/2 − dz² is +0.03, with z along the axis of Vzz. These counts move charge from anions to cations, so they compare only between sites with like neighbours, and to about 0.03 electron. A positive imbalance makes Vzz more positive, but uneven p orbitals, which aren't counted, often outweigh it.", "The isomer shift is against a source in Pt, from the density at the nucleus by a straight line that is fitted to the measured shifts of 12 sites. It misses those by nearly a fifth of their range, so the shift isn't given as a value."]}, "run_times": {"this_property": ["r²SCAN+rVV10 single point with electric field gradients (9 atoms, 120 k-points): 18 s on 4 vCPUs (Intel Xeon).", "r²SCAN+rVV10 single point (9 atoms, 120 k-points): 23 s on 4 vCPUs (AMD EPYC).", "Together these used 2.7 vCPU-minutes."]}}